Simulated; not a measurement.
{"formula": "ZnCr(BO3)2", "space_group": "R-3", "property": "band gap and magnetic moments under pressure", "method": {"name": "r²SCAN+U (U = 1 eV on Cr), from cells of slightly less and more volume with the shape and atoms relaxed, at 0 K", "program": "dft", "known_error": "In our tests of r²SCAN on nine mostly stiff crystals without moments, the gap's dE/d ln V was on average 1.0 eV from the measured one and its dE/dP 7 meV per GPa, though a soft crystal's error per GPa can be many times that, and those tests say nothing of a magnet's slopes."}, "notes": ["The remaining notes are on the crystal's structure and ground state.", "r²SCAN+U can choose the wrong magnetic order, or give one to a crystal that really has none."], "caution": "Some of these results are doubtful; see the notes after them.", "structure": {"cell": {"a": 4.609, "c": 14.351}, "sites": [["Zn", "3a", 0, 0, 0], ["Cr", "3b", 0, 0, 0.5], ["B", "6c", 0, 0, 0.2445], ["O", "18f", 0.0199, 0.3081, 0.2452]], "relaxed_in": "r²SCAN+U (U = 1 eV on Cr)", "starting_structure": "a calculated one from the Open Quantum Materials Database"}, "values": {"gap_slope_with_pressure_meV_per_GPa": 5.6, "gap_slope_with_log_volume_eV": -0.98, "least_direct_gap_slope_with_log_volume_eV": -1.01, "log_moment_slope_with_log_volume": 0.62, "hydrostatic_bulk_modulus_GPa": 173}, "ground_state": {"method": "r²SCAN+U", "program": "dft", "energy_above_hull_meV_per_atom": 71, "band_gap_eV": 0.2, "magnetic_order": "ferromagnetic"}, "notes_on_the_results": {"notes": ["With 1% less and more volume (steps of 0.01 in ln V), and the shape and atoms relaxed, in the same magnetic order, the pressure changes by +1.78 and −1.69 GPa, which is a bulk modulus of 173 GPa. Each 1% of volume changes a by 0.22% and c by 0.55%.", "The r²SCAN+U gap changes by +9 meV when squeezed and by −10 meV when stretched, so dE/d ln V is −0.98 eV and dE/dP is 5.6 meV per GPa.", "The least direct gap changes by +10 meV when squeezed and by −10 meV when stretched, so its dE/d ln V is −1.01 eV and its dE/dP is 5.8 meV per GPa.", "The integral of the spin density's size, which is 0.25 μB per atom, changes by −0.60% when squeezed and by +0.63% when stretched, so d ln m/d ln V is 0.62. The net moment doesn't change.", "A slope of under 1 eV in the volume is within the method's error, so even its sign is unsure.", "The remaining notes are on the crystal's structure and ground state.", "In our tests on oxides of tetravalent or pentavalent Cr, so narrow a gap in r²SCAN with a U was typically a quarter of HSE06's. So it may be several times too narrow, though the only one that we could set against measurement was too wide."]}, "run_times": {"this_property": ["r²SCAN+U relaxation in a fixed cell, 5 runs (10 atoms, 448 k-points, spin-polarised): from 8 s (2 steps) to 18 s (4 steps) on 16 vCPUs (Intel Xeon), summing to 72 s.", "r²SCAN+U single point with band energies, 3 runs (10 atoms, 448 k-points, bands at 270 k-points, spin-polarised): 14 to 22 s each on 16 vCPUs (Intel Xeon), summing to 56 s.", "Together these used 34 vCPU-minutes."]}}